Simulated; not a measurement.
{"formula": "Rb2Pu2ZrTe6", "space_group": "C2/m", "property": "relaxed structure and formation energy", "method": {"name": "r²SCAN+rVV10", "program": "dft", "known_error": "On compounds of Pa to Cm in our tests, with or without rVV10, it missed over 50 measured formation enthalpies by 0.07 to 0.08 eV per atom and 147 volumes by 2.2% on average."}, "notes": ["A learned potential took the relaxation's first steps, and DFT finished it. No distortion of lower symmetry was looked for, except any that an order of spins or orbitals brings, so the crystal may be unstable against one.", "The values with spin–orbit coupling rest on a further run, with no atom moved and the spins started along c. All the others leave it out. With Pa to Cm we haven't tested the coupling's effect on the formation energy against measurement, and it can differ much between functionals and between programs.", "The hull is built from a list of measured and predicted phases of these elements, in the same method. Most of those were relaxed by a learned potential and then loosely by DFT, which in a few left the potential's cell as it was.", "In our tests the cohesive energies of 22 transition metals missed by 0.4 eV per atom on average, and a compound carries its elements' errors in proportion.", "In our tests the cohesive energies of Th to Cm missed by up to 1 eV per atom.", "The density takes Pu's mass number as 244.", "A label such as Te1 counts that element's sites, in the structure's order.", "The formation energy is relative to bcc Rb, distorted δ-Pu (not its usual form, antiferromagnetic in r²SCAN+rVV10, unlike the real metal), ω-Zr (lower in r²SCAN+rVV10 than its usual form) and trigonal Te.", "Our list of phases has no other structure of this formula, so none was compared.", "A partly filled 5f shell has several states in r²SCAN, and a calculation can end in one that is up to 0.1 eV per atom above the lowest, with another gap and another ranking of the magnetic orders.", "The moments on plutonium are the spins alone, without the orbital moment, which opposes the spin and is usually as large or larger. The real moments on plutonium, and their order, may be quite different, or they may vanish. With five 5f electrons plutonium's real moment is about 1 μB at most, and with six it is zero, so a larger spin here doesn't mean a larger real moment.", "Plutonium has no stable isotope, so this crystal is radioactive.", "Its gap is called direct or indirect in the zone of the magnetic cell, which is twice as large as the crystal's primitive cell and folds its bands.", "With moments on an open 5f shell, the gap in r²SCAN+rVV10 was typically one to two thirds of HSE06's in our tests, both without spin–orbit coupling, which may narrow them.", "r²SCAN+rVV10 can choose the wrong magnetic order, or give one to a crystal that really has none."], "caution": "Some of these results are doubtful; see the notes after them.", "values": {"formation_energy_eV_per_atom": -1.315, "energy_above_hull_meV_per_atom": 30, "cohesive_energy_eV_per_atom": 4.05, "band_gap_eV": 0.6, "gap_is_direct": false, "least_direct_gap_eV": 0.61, "density_g_per_cm3": 5.81, "volume_Å3_per_atom": 39.36, "magnetic_order": "antiferromagnetic", "kind_of_order_is_decided_in_this_method": true, "net_moment_μB_per_formula_unit": 0.0, "formation_energy_with_spin_orbit_eV_per_atom": -1.294, "band_gap_with_spin_orbit_eV": 0.54, "dimensions_of_bonding": 3, "is_polar": false, "nearest_neighbours_Å": {"Zr–Te": 2.93, "Pu–Te": 3.13, "Rb–Te": 3.61}, "neighbours": {"Rb": "6 Te (2 at 3.61, 2 at 3.63 and 2 at 3.65 Å)", "Pu": "6 Te (2 at 3.13 and 4 at 3.14 Å) [PuTe₆ octahedron, angles 83 to 94°]", "Zr": "6 Te (4 at 2.93 and 2 at 2.95 Å) [ZrTe₆ octahedron]", "Te1": "1 Zr at 2.95 Å, 2 Pu at 3.13 Å and 2 Rb at 3.61 Å", "Te2": "1 Zr at 2.93 Å, 2 Pu at 3.14 Å and 2 Rb at 3.63 and 3.65 Å"}, "lowest_mixture_of_other_formulas": [{"formula": "RbPuTe2", "space_group": "R-3m", "share_of_atoms": 0.727, "formation_energy_eV_per_atom": -1.453, "structure_is_by_analogy": true}, {"formula": "ZrTe2", "space_group": "P-3m1", "share_of_atoms": 0.273, "formation_energy_eV_per_atom": -1.057, "structure_is_from": "the Materials Project"}], "energy_above_that_mixture_meV_per_atom": 30}, "structure": {"cell": {"a": 7.712, "b": 13.152, "c": 8.944, "beta": 107.36}, "sites": [["Rb", "4g", 0, 0.1726, 0], ["Pu", "4h", 0, 0.3321, 0.5], ["Zr", "2c", 0, 0, 0.5], ["Te", "4i", 0.2457, 0, 0.3025], ["Te", "8j", 0.2287, 0.1554, 0.7003]], "relaxed_in": "r²SCAN+rVV10", "before_relaxation": {"source": "a calculated one from the Alexandria database", "space_group": "C2/m", "cell": {"a": 7.628, "b": 13.135, "c": 9.155, "beta": 106.74}, "sites": [["Rb", "4g", 0, 0.1705, 0], ["Pu", "4h", 0, 0.3323, 0.5], ["Zr", "2c", 0, 0, 0.5], ["Te", "4i", 0.2512, 0, 0.3056], ["Te", "8j", 0.2282, 0.1574, 0.6964]]}}, "notes_on_the_results": {"notes": ["Through its 6 Te, Pu shares edges with 3 Pu and 3 Zr. Through its 6 Te, Zr shares edges with 6 Pu. That count leaves out Rb.", "In its magnetic order, a distortion strains the crystal by up to 0.4%, which is averaged out in the structure that is given.", "Spin–orbit coupling changes the gap by at most a third, and on average narrows the direct gaps by under a third of the least one, so the bands are taken not to be inverted by it. Its band edges weren't searched for again with spin–orbit coupling, so its gap with that may be too wide."]}, "run_times": {"relaxation_and_ground_state": ["The learned potential PET-OMat, first guess at the structure, which DFT may not use (11 atoms): 13 s on 4 vCPUs (AMD EPYC).", "r²SCAN+rVV10 single point (11 atoms, 3×3×3 k-mesh, spin-polarised): 13 min on 4 vCPUs (Intel Xeon).", "r²SCAN+rVV10 single point, 15 runs (spin-polarised): from 40 s (11 atoms, 60 k-points, light settings) to 3.8 min (44 atoms, 15 k-points, light settings) on 16 vCPUs (Intel Xeon), summing to 32 min.", "r²SCAN+rVV10 relaxation, 4 runs (spin-polarised): from 3.0 min (11 atoms, 100 k-points, 2 steps) to 6.8 min (11 atoms, 48 k-points, 10 steps) on 16 vCPUs (Intel Xeon), summing to 18 min.", "r²SCAN+rVV10 relaxation, 2 runs (22 atoms, spin-polarised): 23 min (72 k-points, 2 steps) and 45 min (24 k-points, 8 steps) on 32 vCPUs (Intel Xeon).", "r²SCAN+rVV10 relaxation, with its SCF unconverged, 2 runs (22 atoms, spin-polarised): 8.9 min (24 k-points) and 13 min (72 k-points) on 16 vCPUs (Intel Xeon).", "r²SCAN+rVV10 single point with band energies, 2 runs (22 atoms, 72 k-points, spin-polarised): 20 min (bands at 54 k-points) and 21 min (bands at 103 k-points) on 32 vCPUs (Intel Xeon).", "r²SCAN+rVV10 single point with band energies (22 atoms, 18 k-points, bands at 14 k-points, spin-polarised): 15 min on 16 vCPUs (Intel Xeon).", "r²SCAN+rVV10+SOC single point with band energies, with its SCF unconverged (22 atoms, 18 k-points, bands at 14 k-points): 47 min on 16 vCPUs (Intel Xeon).", "r²SCAN+rVV10+SOC single point with band energies (22 atoms, 18 k-points, bands at 14 k-points): 47 min on 16 vCPUs (Intel Xeon).", "Together these used 107 vCPU-hours."]}}